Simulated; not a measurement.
{"series": "Co on Nb's site in different crystals", "what_changes": "the host, in order of its band gap", "about": "These values are gathered from the members' own records, and the series may have further members that aren't given here. A pair of members is compared in the methods that have both. The methods disagree on it if two put it in opposite orders, each by more than any stated margin, and it's otherwise too close to tell if one is within that margin. Signs are counted likewise. A percentage is null where the mean size is within the margin. Agreement between methods doesn't show that they're right.", "quantities": [{"quantity": "the donor level, at which it stops being positive, in eV below the conduction-band bottom", "methods_and_checks": ["Each member is one guest atom in a supercell at one k-point, corrected for the cell's size, and usually by a larger cell in r²SCAN, which in narrow gaps has four. With VASP its structures were searched for in PBEsol and relaxed in r²SCAN, with rVV10 where that is named. The hybrids HSE06 and DD-RSH-CAM, in our DFT code, start mainly from those and from each other's, and r²SCAN's levels are set against HSE06's band edges, so the three aren't independent. Spin–orbit coupling is left out. Where an element has several sites, members may be on different ones. A value that isn't settled is left out, and the members' own records have further doubts. On 104 measured levels r²SCAN was 14% of the gap off on average, which passed our mark. It missed on 3d metals on a site and in Ge. On 105 measured levels HSE06 was 13% of the gap off on average, which passed our mark. It missed on 3d metals on a site, on interstitials and in Ge. On 98 measured levels DD-RSH-CAM was 16% of the gap off on average, which passed our mark. It missed on 3d metals on a site, on interstitials, in Ge, on single acceptors, on interstitial hydrogen and on 3d metals. The tests of the method as it's run here weren't blind: the calculation, and our rules for which values count, were refined after results on those cases had been seen, though nothing was fitted to them. In earlier blind tests against measurement, all three passed our mark on hydrogen and missed it on single donors, and r²SCAN passed it on 3d metals and missed it on single acceptors. A level in the gap is never negative, so the tally of signs says nothing here."], "members": [{"member": "Nb2O5 (C2/c)", "note": "It is (+3/−2) in HSE06. It is (+3/−1) in DD-RSH-CAM.", "r²SCAN": 2.88, "HSE06": 2.59, "DD-RSH-CAM": 2.76}, {"member": "LiNbO3 (R3c)", "note": "It is (+3/−2) in HSE06. It is (+3/0) in DD-RSH-CAM.", "r²SCAN": 3.43, "HSE06": 3.47, "DD-RSH-CAM": 3.81}], "agreement": {"margin": 0.05, "all methods": {"on_each_member's_sign": {"agree": 2, "disagree": 0}, "on_each_pair's_order": {"agree": 1, "disagree": 0}}, "HSE06 against r²SCAN": {"on_each_member's_sign": {"agree": 2, "disagree": 0}, "on_each_pair's_order": {"agree": 1, "disagree": 0}, "mean_difference": -0.125, "mean_absolute_difference_as_percent_of_the_mean_size": 5.2, "mean_absolute_difference_in_changes_between_members_as_percent_of_their_mean_size": 60.0}, "DD-RSH-CAM against r²SCAN": {"on_each_member's_sign": {"agree": 2, "disagree": 0}, "on_each_pair's_order": {"agree": 1, "disagree": 0}, "mean_difference": 0.13, "mean_absolute_difference_as_percent_of_the_mean_size": 7.9, "mean_absolute_difference_in_changes_between_members_as_percent_of_their_mean_size": 90.9}}}, {"quantity": "the acceptor level, at which it turns negative, in eV above the valence-band top", "methods_and_checks": ["Each member is one guest atom in a supercell at one k-point, corrected for the cell's size, and usually by a larger cell in r²SCAN, which in narrow gaps has four. With VASP its structures were searched for in PBEsol and relaxed in r²SCAN, with rVV10 where that is named. The hybrids HSE06 and DD-RSH-CAM, in our DFT code, start mainly from those and from each other's, and r²SCAN's levels are set against HSE06's band edges, so the three aren't independent. Spin–orbit coupling is left out. Where an element has several sites, members may be on different ones. A value that isn't settled is left out, and the members' own records have further doubts. On 104 measured levels r²SCAN was 14% of the gap off on average, which passed our mark. It missed on 3d metals on a site and in Ge. On 105 measured levels HSE06 was 13% of the gap off on average, which passed our mark. It missed on 3d metals on a site, on interstitials and in Ge. On 98 measured levels DD-RSH-CAM was 16% of the gap off on average, which passed our mark. It missed on 3d metals on a site, on interstitials, in Ge, on single acceptors, on interstitial hydrogen and on 3d metals. The tests of the method as it's run here weren't blind: the calculation, and our rules for which values count, were refined after results on those cases had been seen, though nothing was fitted to them. In earlier blind tests against measurement, all three passed our mark on hydrogen and missed it on single donors, and r²SCAN passed it on 3d metals and missed it on single acceptors. A level in the gap is never negative, so the tally of signs says nothing here."], "members": [{"member": "Nb2O5 (C2/c)", "note": "It is (+3/−2) in HSE06. It is (+3/−1) in DD-RSH-CAM.", "r²SCAN": 1.7, "HSE06": 1.49, "DD-RSH-CAM": 2.06}, {"member": "LiNbO3 (R3c)", "note": "It is (+3/−2) in HSE06.", "r²SCAN": 1.81, "HSE06": 1.66, "DD-RSH-CAM": 2.41}], "agreement": {"margin": 0.05, "all methods": {"on_each_member's_sign": {"agree": 2, "disagree": 0}, "on_each_pair's_order": {"agree": 1, "disagree": 0}}, "HSE06 against r²SCAN": {"on_each_member's_sign": {"agree": 2, "disagree": 0}, "on_each_pair's_order": {"agree": 1, "disagree": 0}, "mean_difference": -0.18, "mean_absolute_difference_as_percent_of_the_mean_size": 10.3, "mean_absolute_difference_in_changes_between_members_as_percent_of_their_mean_size": 54.5}, "DD-RSH-CAM against r²SCAN": {"on_each_member's_sign": {"agree": 2, "disagree": 0}, "on_each_pair's_order": {"agree": 1, "disagree": 0}, "mean_difference": 0.48, "mean_absolute_difference_as_percent_of_the_mean_size": 27.4, "mean_absolute_difference_in_changes_between_members_as_percent_of_their_mean_size": 218.2}}}, {"quantity": "formation energy from the elements at 0 K, with the Fermi level in mid-gap, in eV", "methods_and_checks": ["The guest comes from its element at 0 K, and any atom that it replaces returns to its own, so no compound limits their chemical potentials. The Fermi level is in the middle of HSE06's gap, and each method has its own lowest charge there. The elements have r²SCAN's structures and magnetic orders in each method, but for weak moments and moves worth under 0.05 eV, and any change that r²SCAN found in a larger supercell is added in each. Unless it's noted otherwise, the r²SCAN and rev-vdW-DF2 values are VASP's, shifted by our DFT code's difference from it on single points in r²SCAN. The HSE06 value comes from the same code and supercells as its levels, with no dispersion forces. The rev-vdW-DF2 value comes from single points in VASP on r²SCAN's structures and spins, at each charge within 0.5 eV of the lowest in r²SCAN. HSE06's and rev-vdW-DF2's formation energies haven't been checked against measurements."], "members": [{"member": "Nb2O5 (C2/c)", "note": "HSE06's value rests on elemental Co and Nb, and a hybrid is poorly suited to a magnetic metal. The shift of VASP's values is 0.57 eV upwards.", "r²SCAN": 8.26, "HSE06": 7.52, "rev-vdW-DF2": 8.06}, {"member": "LiNbO3 (R3c)", "note": "HSE06's value rests on elemental Co and Nb, and a hybrid is poorly suited to a magnetic metal. The shift of VASP's values is 0.57 eV upwards.", "r²SCAN": 8.15, "HSE06": 7.4, "rev-vdW-DF2": 7.94}], "agreement": {"margin": 0.1, "all methods": {"on_each_member's_sign": {"agree": 2, "disagree": 0}, "on_each_pair's_order": {"agree": 1, "disagree": 0}}, "HSE06 against r²SCAN": {"on_each_member's_sign": {"agree": 2, "disagree": 0}, "on_each_pair's_order": {"agree": 1, "disagree": 0}, "mean_difference": -0.745, "mean_absolute_difference_as_percent_of_the_mean_size": 9.1, "mean_absolute_difference_in_changes_between_members_as_percent_of_their_mean_size": 9.1}, "rev-vdW-DF2 against r²SCAN": {"on_each_member's_sign": {"agree": 2, "disagree": 0}, "on_each_pair's_order": {"agree": 1, "disagree": 0}, "mean_difference": -0.205, "mean_absolute_difference_as_percent_of_the_mean_size": 2.5, "mean_absolute_difference_in_changes_between_members_as_percent_of_their_mean_size": 9.1}}}]}